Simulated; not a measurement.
{"formula": "RbKNiBr4", "space_group": "P2_1/m", "property": "magnetic ground state among collinear orders", "method": {"name": "r²SCAN+U+rVV10 (U = 2.4 eV on Ni)", "program": "dft", "known_error": "On oxides and halides with a U in our tests, it told rightly whether a magnet has a net moment or is an antiferromagnet in 158 of 184, missed measured ordered moments by 0.3 μB on average, and gave an order to 10 of 11 that really have none. Its competing phases and elements may have used any of our builds. Put on one zero, their energies agreed within 0.13 meV per atom in nine of ten, but about one magnetic run in fifty ended in another state."}, "notes": ["The moments are spins alone, and a site's is that within a sphere whose radius is about 0.4 of its atom's shortest bond.", "A label such as Br1 counts that element's sites, in the structure's order.", "In our tests on five chlorides and bromides, the gap in r²SCAN with a U was up to 1.5 eV too narrow."], "caution": "Some of these results are doubtful; see the notes after them.", "values": {"magnetic_order": "antiferromagnetic", "kind_of_order_is_decided_in_this_method": true, "net_moment_μB_per_formula_unit": 0.0, "site_moments_μB": {"Ni": [1.64, -1.64], "Br1": [0.03, -0.03], "Br2": [0.03, -0.03], "Br3": [0.05, -0.05]}, "list_of_orders": [{"order": "the ground state's order (spins opposed in half of the Ni–Ni pairs at 5.68 Å, half at 6.63 Å and all at 6.85 Å)", "energy_meV_per_magnetic_atom": -3.4}, {"order": "spins opposed in half of the Ni–Ni pairs at 5.68 Å, half at 6.63 Å and none at 6.85 Å", "energy_meV_per_magnetic_atom": -3.4}, {"order": "spins opposed in all of the Ni–Ni pairs at 5.68 Å, all at 6.63 Å and all at 6.85 Å", "energy_meV_per_magnetic_atom": -0.3}, {"order": "spins opposed in none of the Ni–Ni pairs at 5.68 Å, all at 6.63 Å and none at 6.85 Å", "energy_meV_per_magnetic_atom": -0.3}, {"order": "parallel spins", "energy_meV_per_magnetic_atom": 0}]}, "structure": {"cell": {"a": 6.852, "b": 7.312, "c": 9.723, "beta": 111.08}, "sites": [["Rb", "2e", 0.2215, 0.25, 0.4241], ["K", "2e", 0.3018, 0.25, 0.9569], ["Ni", "2e", 0.7218, 0.25, 0.8006], ["Br", "2e", 0.8803, 0.25, 0.0644], ["Br", "2e", 0.9017, 0.25, 0.631], ["Br", "4f", 0.5158, 0.4974, 0.2585]], "relaxed_in": "r²SCAN+U+rVV10 (U = 2.4 eV on Ni)", "starting_structure": "a calculated one from the Alexandria database"}, "ground_state": {"method": "r²SCAN+U+rVV10", "program": "dft", "energy_above_hull_meV_per_atom": 52}, "notes_on_the_results": {"notes": ["By their coarse meshes of k-points, the list's energies can be several meV off.", "Spins are opposed in half of the Ni–Ni pairs at 5.68 Å and in half at 6.63 Å. The spins form (111) layers 1.8 to 2.1 Å apart, two up and two down.", "This is the lowest state found from 11 collinear starts. The list's distances and energies, per Ni, are from rougher runs with fewer k-points, on the structure relaxed from parallel spins. With the full k-points, and relaxed only where that promised a gain, this state lies 3.4 meV per Ni below parallel spins. Relaxing this order promised next to no gain, so its structure is the one to which the parallel start relaxed. The list leaves out further states, from −0.2 up.", "The electrons with a U may settle in several states, and this is the lowest that a search found in this cell."]}}